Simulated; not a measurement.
{"formula": "LaCuOS", "space_group": "P4/nmm", "property": "relaxed structure and ground state", "method": {"name": "PBE", "program": "VASP 6.6.1", "in_general": "The crystal is relaxed with density functional theory in VASP, a plane-wave PAW code, using PBE, a GGA functional, with spin. DFT starts from a learned potential's guess (PET-MAD or PET-OMat) where that lies near the starting structure, and from the starting structure too where the guess goes far. A few collinear magnetic orders are tried wherever a moment survives, and the relaxation keeps the starting symmetry unless such an order lowers it. All this is at 0 K, for perfectly ordered crystals, without zero-point energy, spin–orbit coupling, a Hubbard U or long-range dispersion forces. VASP gives the energies, forces and stresses, and our own optimiser moves the atoms and the cell, with the stress corrected for the finite cutoff."}, "values": {"volume_Å3_per_atom": 17.07, "density_g_per_cm3": 6.09, "formation_energy_eV_per_atom": -2.046, "band_gap_eV": 1.67, "least_direct_gap_eV": 1.67, "magnetic_order": "none"}, "structure": {"origin_choice": 2, "cell": {"a": 3.994, "c": 8.561}, "sites": [["La", "2c", 0.25, 0.25, 0.352], ["Cu", "2a", 0.75, 0.25, 0], ["O", "2b", 0.75, 0.25, 0.5], ["S", "2c", 0.25, 0.25, 0.8401]], "relaxed_in": "PBE", "starting_structure": "a measured one from the Crystallography Open Database", "before_relaxation": {"space_group": "P4/nmm", "origin_choice": 2, "cell": {"a": 3.996, "c": 8.517}, "sites": [["La", "2c", 0.25, 0.25, 0.3522], ["Cu", "2a", 0.75, 0.25, 0], ["O", "2b", 0.75, 0.25, 0.5], ["S", "2c", 0.25, 0.25, 0.839]]}}, "measured": ["Measured at an unlisted temperature: a = 3.996 Å and c = 8.517 Å (Ueda and Hosono, Thin Solid Films 411, 115, 2002; COD 1532334). The relaxed volume is 0.4% larger. In the measured cell, the relaxed fractional coordinates put every atom within 0.01 Å of its measured place."], "notes_on_the_results": {"notes": ["Relaxed LaCuOS: space group P4/nmm, 8 atoms in the primitive cell, 17.07 Å³ per atom, 6.09 g/cm³", "Neighbours: La has 4 O at 2.37 Å and 4 S at 3.27 Å. Cu has 4 S at 2.42 Å and 4 Cu at 2.82 Å [CuS₄ tetrahedron]. O has 4 La at 2.37 Å. S has 4 Cu at 2.42 Å and 4 La at 3.27 Å. The shortest La–Cu distance is 3.61 Å and La–La 3.79 Å.", "Formation energy: −2.046 eV per atom, from double hcp La (space group P6_3/mmc), fcc Cu (space group Fm-3m), O₂ molecules and orthorhombic S₈ (space group Fddd).", "Magnetism: no moments survive from a start with parallel spins.", "Band gap (PBE): 1.67 eV, direct, at Γ."]}, "run_times": {"this_calculation": ["VASP, PBE single point, 2 runs (8 atoms): 30 s (144 k-points) and 32 s (75 k-points, spin-polarised, light settings) on 16 vCPUs.", "The learned potential PET-OMat, finite-difference Hessian to precondition DFT's relaxation (8 atoms): 8 s on 4 vCPUs (AMD EPYC).", "VASP, PBE relaxation (8 atoms, 75 k-points, 2 steps): 45 s on 16 vCPUs (AMD EPYC).", "VASP, PBE single point with band energies (8 atoms, 64 k-points, bands at 66 k-points): 45 s on 16 vCPUs (AMD EPYC).", "Together these used 41 vCPU-minutes."]}}